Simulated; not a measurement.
{"formula": "MgNi2Sn4", "space_group": "R-3m", "property": "electric field gradients and quadrupole couplings", "method": {"name": "r²SCAN", "program": "our DFT code", "known_error": "In our tests on 74 crystals, 83 quadrupole couplings of various elements lay typically 10% from the measured ones, and within 25% four times in five, though small ones can be far off."}, "notes": ["The gradients are for atoms at rest. Vzz is the tensor's principal value of largest size. A coupling is the size of eQVzz/h, for the isotope's tabulated quadrupole moment Q (Stone, IAEA, INDC(NDS)-0833, 2021). A site's number counts its element's sites in the structure's order.", "Spin–orbit coupling is left out, which can move the gradients at and beside Sn. In our tests it moved some heavy elements' by next to nothing, and Bi's in Bi₂Se₃ by over half.", "The gradient at Ni is less sure than the known error says. In our repeats of gradients over 0.3 × 10²¹ V/m² that passed our other checks, our DFT code's and VASP's sizes differed by over a quarter at 17 of 48 sites of Ni and 12 of 44 of Ir, against 4% of all others.", "The remaining notes are on the crystal's structure and ground state.", "r²SCAN puts grey tin, the reference for Sn, about 0.1 eV per atom too far below white tin, the metal (against the real difference in Mehl et al., arXiv:2010.07168). So a metal's formation energy can be about 0.1 eV too high for each Sn atom, as our fit to measured intermetallics also finds, with a wide scatter. That changes its energy above the hull only where elemental Sn is a competing phase."], "caution": "Some of these results are doubtful; see the notes after them.", "structure": {"cell": {"a": 4.278, "c": 27.165}, "sites": [["Mg", "3a", 0, 0, 0], ["Ni", "6c", 0, 0, 0.1012], ["Sn", "6c", 0, 0, 0.201], ["Sn", "6c", 0, 0, 0.3962]], "relaxed_in": "r²SCAN", "starting_structure": "a calculated one from the Open Quantum Materials Database"}, "values": {"sites": {"Mg": {"Vzz_1e21_V_per_m2": -1.99, "asymmetry": 0.0, "Vzz_axis": "along c (towards a neighbouring Ni)", "isotope": "25Mg", "quadrupole_coupling_size_MHz": 9.59, "highest_NQR_line_MHz": 2.88}, "Ni": {"Vzz_1e21_V_per_m2": 0.32, "asymmetry": 0.0, "isotope": "61Ni", "quadrupole_coupling_size_MHz": 1.26, "highest_NQR_line_MHz": 0.629}, "Sn1": {"Vzz_1e21_V_per_m2": 5.13, "asymmetry": 0.0}, "Sn2": {"Vzz_1e21_V_per_m2": 5.09, "asymmetry": 0.0}}}, "ground_state": {"method": "r²SCAN", "program": "our DFT code", "energy_above_hull_meV_per_atom": 4, "magnetic_order": "none"}, "notes_on_the_results": {"notes": ["At Ni, Sn1 and Sn2, a coarser mesh of k-points may change the gradient by up to a quarter, or by 0.04 × 10²¹ V/m² where it is small."]}, "run_times": {"this_property": ["Our DFT code, r²SCAN single point with electric field gradients (7 atoms, 3,200 k-points): 13 s on 16 vCPUs (AMD EPYC).", "Our DFT code, r²SCAN single point with electric field gradients (7 atoms, 1,350 k-points): 19 s on 4 vCPUs (AMD EPYC).", "Together these used 4.7 vCPU-minutes."]}}